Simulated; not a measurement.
{"formula": "KTiCl4", "space_group": "C2/c", "property": "magnetic ground state among collinear orders", "method": {"name": "r²SCAN+U+rVV10 (U = 1.4 eV on Ti)", "program": "dft", "known_error": "On oxides and halides with a U in our tests, it told rightly whether a magnet has a net moment or is an antiferromagnet in 158 of 184, missed measured ordered moments by 0.3 μB on average, and gave an order to 10 of 11 that really have none. Its competing phases and elements may have used any of our builds. Put on one zero, their energies agreed within 0.13 meV per atom in nine of ten, but about one magnetic run in fifty ended in another state."}, "notes": ["The moments are spins alone, and a site's is that within a sphere whose radius is about 0.4 of its atom's shortest bond.", "In our tests on five chlorides and bromides, the gap in r²SCAN with a U was up to 1.5 eV too narrow.", "A U can give moments to a compound with one d electron that really has none, as it does the metal SrVO₃, and VO₂, whose ions really pair."], "caution": "Some of these results are doubtful; see the notes after them.", "values": {"magnetic_order": "ferromagnetic", "kind_of_order_is_decided_in_this_method": false, "net_moment_μB_per_formula_unit": 1.0, "magnetisation_T": 0.061, "site_moments_μB": {"Ti": 0.82}, "list_of_orders": [{"order": "parallel spins", "energy_meV_per_magnetic_atom": 0}, {"order": "spins opposed in none of the Ti–Ti pairs at 3.70 Å and half at 6.76 Å", "energy_meV_per_magnetic_atom": 0.1}, {"order": "spins opposed in none of the Ti–Ti pairs at 3.70 Å and all at 6.76 Å", "energy_meV_per_magnetic_atom": 0.2}, {"order": "spins opposed in half of the Ti–Ti pairs at 3.70 Å and none at 6.76 Å", "energy_meV_per_magnetic_atom": 0.7}, {"order": "spins opposed in all of the Ti–Ti pairs at 3.70 Å and none at 6.76 Å", "energy_meV_per_magnetic_atom": 2.2}]}, "structure": {"cell": {"a": 9.472, "b": 13.666, "c": 6.376, "beta": 112.29}, "sites": [["K", "4e", 0, 0.2278, 0.25], ["Ti", "4e", 0, 0.5689, 0.25], ["Cl", "8f", 0.1512, 0.4364, 0.1663], ["Cl", "8f", 0.1741, 0.3151, 0.7164]], "relaxed_in": "r²SCAN+U+rVV10 (U = 1.4 eV on Ti)", "starting_structure": "a calculated one from the Alexandria database"}, "ground_state": {"method": "r²SCAN+U+rVV10", "program": "dft", "energy_above_hull_meV_per_atom": 44}, "notes_on_the_results": {"notes": ["By their coarse meshes of k-points, the list's energies can be several meV off.", "The magnetic order is undecided, since the lowest states are too close to rank with confidence. One of them has opposed spins and no net moment, and the values are for another.", "This is the lowest state found from 15 collinear starts. The list's distances and energies, per Ti, are from rougher runs with fewer k-points, on the structure relaxed from parallel spins. With the full k-points, and relaxed only where that promised a gain, the best other state lies 0.1 meV per Ti higher. The gap depends on the order: in r²SCAN+U+rVV10 and on the same k-points, another state, with opposed spins and no net moment, has a gap that is 0.05 eV wider. In the rougher runs, an opposed order at +0.7 meV per Ti has a gap in r²SCAN+U+rVV10 that is 0.22 eV wider than parallel spins'. The list leaves out further states, from +0.8 up.", "The electrons with a U may settle in several states, and this is the lowest that a search found in this cell."]}}